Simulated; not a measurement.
{"material": "amorphous Ta₉₅Ge₅ oxide", "nominal_atomic_percent": {"Ge": 1.44, "O": 71.22, "Ta": 27.34}, "how_its_cells_were_made": "The learned potential PET-MAD-S 1.6 cooled 6 melts of about 100 atoms (starting temperature 3900 to 4400 K) at 87 to 97 K/ps, with its pressure corrected to DFT's, to 45% of their starting temperature, and then to 300 K in a few ps. VASP, in r²SCAN+rVV10 without spin, then relaxed each glass's atoms and volume at 0 K. Springs kept the hot anions from pairing. So fast a quench leaves more disorder than a real glass has, and the composition may really crystallise or unmix.", "cell": "Number 1 of 6. One cell's values scatter about the glass's.", "atoms_in_the_cell": {"Ge": 1, "O": 72, "Ta": 28}, "structure": {"method": "A learned potential's quench, last relaxed in r²SCAN+rVV10 by our DFT code.", "cubic_cell_side_angstrom": 11.383, "positions_angstrom": {"Ge": [[1.96, 4.29, 9.05]], "O": [[1.81, 6.01, 9.44], [5.25, 11.16, 10.4], [0.57, 6.07, 0.83], [5.48, 6.38, 8.89], [3.19, 0.83, 1.46], [3.41, 10.84, 3.93], [3.29, 8.22, 8.67], [3.98, 7.19, 11.28], [3.15, 2.04, 6.8], [5.06, 5.9, 3.38], [9.05, 9.08, 3.46], [11.25, 1.92, 0.67], [2.8, 2.22, 4.15], [8.52, 3.97, 7.94], [9.97, 2.38, 9.61], [6.19, 2.85, 6.94], [11.25, 6.24, 7.01], [4.24, 10.02, 0.96], [9.71, 11.23, 4.38], [9.26, 4.75, 5.31], [8.08, 6.59, 3.35], [10.53, 5.14, 2.78], [5.2, 2.17, 0.39], [1.26, 2.91, 9.81], [6.97, 5.49, 6.5], [6.7, 0.52, 7.89], [0.15, 9.41, 4.98], [4.06, 4.27, 5.73], [7.25, 10.7, 5.09], [8.4, 8.85, 0.85], [4.83, 4.69, 0.61], [7.41, 8.36, 6.1], [9.84, 10.92, 1.69], [0.11, 0.7, 6.05], [1.4, 10.35, 2.14], [7.06, 3.81, 10.19], [6.24, 9.17, 3.19], [5.72, 8.86, 8.06], [7.25, 0.25, 0.66], [4.69, 9.43, 5.56], [4.34, 10.97, 7.85], [1.7, 0.19, 10.75], [1.11, 3.76, 2.06], [1.74, 4.19, 7.34], [4.82, 2.2, 9.12], [11.36, 8.59, 7.63], [6.71, 3.98, 4.61], [8.9, 2.12, 5.77], [3.72, 4.51, 9.57], [8.45, 7.12, 8.2], [9.42, 3.99, 0.36], [7.77, 10.03, 9.84], [5.19, 0.84, 5.47], [0.31, 6.72, 4.18], [10.14, 11.34, 10.62], [5.06, 6.93, 6.19], [9.58, 10.26, 6.88], [0.39, 3.0, 5.16], [2.08, 4.85, 4.35], [11.05, 8.51, 1.93], [2.37, 7.86, 6.14], [2.04, 10.29, 6.92], [9.8, 2.46, 3.06], [10.53, 7.94, 10.17], [6.25, 7.17, 1.34], [0.43, 0.66, 3.47], [0.25, 0.25, 8.63], [1.76, 8.72, 11.32], [9.72, 7.63, 5.49], [10.23, 5.36, 9.47], [2.77, 6.43, 2.17], [5.64, 0.37, 2.74]], "Ta": [[3.58, 9.26, 7.05], [5.26, 3.44, 10.41], [8.67, 10.59, 0.08], [10.44, 1.68, 4.76], [3.72, 6.65, 9.56], [8.72, 9.56, 5.38], [6.57, 7.2, 7.36], [1.25, 5.49, 2.83], [2.37, 0.73, 3.18], [10.6, 3.39, 1.68], [9.02, 3.92, 9.76], [0.55, 7.72, 5.89], [5.42, 5.31, 5.13], [2.43, 10.38, 0.59], [7.76, 3.59, 6.21], [4.9, 1.46, 7.25], [0.2, 7.75, 0.34], [2.25, 3.38, 5.67], [4.6, 6.24, 1.53], [10.83, 10.24, 3.06], [7.51, 8.16, 2.38], [5.47, 10.73, 4.38], [9.66, 6.15, 4.27], [5.29, 0.35, 0.91], [0.16, 1.32, 10.25], [6.18, 10.51, 8.92], [10.27, 6.99, 8.46], [0.13, 10.61, 7.13]]}}, "density": {"method": "The volume that VASP's r²SCAN+rVV10 gave after the learned potential's quench.", "known_error": "It was 4% from the measured density (root mean square) in 45 oxide glasses and dense films.", "g_per_cm3": 7.08}, "thermal_conductivity": {"method": "Calculated by the harmonic theory of Allen and Feldman, in r²SCAN+rVV10 without spin, by our plane-wave PAW DFT code. That relaxed the cell's atoms again at its volume, to 0.003 eV/Å, and found its force constants by perturbation theory, at 500 eV and Γ. They were interpolated to 4×4×4 wavevectors, with the long-ranged forces of the Born charges. A mode's diffusivity sums its couplings to the others by the heat flux, and we gave that sum's delta function a Gaussian's standard deviation of 1.1 meV, which is four spacings of the lower half of the modes. The modes have Bose–Einstein statistics, and the structure is frozen at every temperature. Anharmonicity, the long free paths of sound waves, any electrons' heat and a film's interfaces are left out.", "known_error": "It usually reads low, and it failed its check on films. For about 55 bulk oxide glasses at room temperature, it gave a median 0.8 of the measured value, and 0.65 to 1.1 for eight in ten. About a quarter of those were measured as diffusivities, which we multiplied by our own heat capacities. For 19 oxide and nitride films the median was 0.8 too, but that range was 0.5 to 1.6, and it predicted the changes between one laboratory's films no better than assuming none. In–Zn and In–Ga–Zn oxides read 0.45 to 0.75, and no oxide of Hf or Zr could be checked. Other temperatures are nearly unchecked, and the cold values can be much lower still, as Si₃N₄'s was at 100 K.", "at_300_k_w_per_m_k": 0.683, "along_x_y_and_z_at_300_k_w_per_m_k": [0.687, 0.635, 0.726], "by_temperature_w_per_m_k": {"100 K": 0.376, "150 K": 0.496, "200 K": 0.579, "250 K": 0.638, "300 K": 0.683, "400 K": 0.743, "500 K": 0.779, "600 K": 0.802}}, "dielectric_response": {"method": "Perturbation theory in r²SCAN+rVV10 by our DFT code, on a shifted 2×2×2 mesh, with the ions' part from the harmonic modes at Γ. One soft mode can dominate that part in a cell.", "known_error": "These weren't themselves checked against measurements. In 356 oxide cells both constants were a median 2% above those of a method in VASP, whose static constant erred by about 25% against measured oxides. That one was 1.6 to 1.8 times too high for five of nine films with much La or Zr, and only 0.4 to 0.6 of the four highest measured constants, those of Nb₂O₅, SrTa₂O₆, LaLuO₃ and a bismuth borate.", "electronic_dielectric_constant": 4.14, "static_dielectric_constant": 19.8, "mean_born_charges_e": {"Ge": 3.9, "O": -2.51, "Ta": 6.32}}, "run_times": ["r²SCAN+rVV10 relaxation, perturbation theory with a field and Allen–Feldman sums in our DFT code (101 atoms): 662 s on 16 vCPUs (AMD EPYC)."]}